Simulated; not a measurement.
{"formula": "NaLiNb2Se4", "space_group": "P-3m1", "property": "spin–orbit splittings at the band edges", "method": {"name": "r²SCAN with spin–orbit coupling", "program": "dft", "known_error": "In our tests on 11 semiconductors with no atom heavier than tellurium, r²SCAN's split-off energies were typically 5% under the measured ones (in Carrier and Wei, arXiv:cond-mat/0403409), while its gaps are usually too narrow, and its spin splittings have had only one test against measurement (Sakano et al., arXiv:1205.3005)."}, "notes": ["The bands, and so the gap, were made self-consistent with spin–orbit coupling, with no atom moved.", "The crystal has an inversion, which with time reversal keeps every level twofold, so no band's spins are split.", "Coordinates of k are in the reciprocal axes of the conventional cell."], "structure": {"cell": {"a": 3.545, "c": 14.196}, "sites": [["Na", "1a", 0, 0, 0], ["Li", "1b", 0, 0, 0.5], ["Nb", "2c", 0, 0, 0.2623], ["Se", "2d", "1/3", "2/3", 0.1463], ["Se", "2d", "1/3", "2/3", 0.3785]], "relaxed_in": "r²SCAN", "starting_structure": "a calculated one from the Open Quantum Materials Database"}, "values": {"r²SCAN_gap_without_the_coupling_eV": 0.69, "r²SCAN_gap_with_the_coupling_eV": 0.69, "valence_top_at": "Γ", "conduction_bottom_at": "near k = (0.17, 0.17, 0)", "valence_spin_splitting_meV": 0, "valence_spin_splitting_coefficient_α_eV_Å": 0, "conduction_spin_splitting_meV": 0, "conduction_spin_splitting_coefficient_α_eV_Å": 0}, "ground_state": {"method": "r²SCAN", "program": "dft", "energy_above_hull_meV_per_atom": 1, "magnetic_order": "none"}, "notes_on_the_results": {"notes": ["Without the coupling, neither edge is a threefold level that lies clear of the other bands, so no split-off energy is given.", "The remaining notes are on the crystal's structure and ground state.", "At its size, the gap in r²SCAN is typically 20 to 40% too narrow, by our tests, and can be under half the real one."]}, "run_times": {"this_property": ["r²SCAN+SOC single point with band energies (8 atoms, 144 k-points, with a search for the band edges over many further k-points): 12 s on 16 vCPUs (AMD EPYC)."]}}